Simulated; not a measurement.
{"formula": "NaPaF6", "space_group": "Fm-3m", "property": "relaxed structure and formation energy", "method": {"name": "r²SCAN", "program": "dft", "known_error": "On compounds of Pa to Cm in our tests, with or without rVV10, it missed over 50 measured formation enthalpies by 0.07 to 0.08 eV per atom and 147 volumes by 2.2% on average. Its competing phases and elements may have used any of our builds. Put on one zero, their energies agreed within 0.13 meV per atom in nine of ten, but about one magnetic run in fifty ended in another state."}, "notes": ["A learned potential took the relaxation's first steps, and DFT finished it. No distortion of lower symmetry was looked for, except any that an order of spins or orbitals brings, so the crystal may be unstable against one.", "The values with spin–orbit coupling rest on a further run, with no atom moved. All the others leave it out. With Pa to Cm we haven't tested the coupling's effect on the formation energy against measurement, and it can differ much between functionals and between programs.", "The hull is built from a list of measured and predicted phases of these elements, in the same method. Most of those were relaxed by a learned potential and then loosely by DFT, which in a few left the potential's cell as it was.", "In our tests the cohesive energies of Th to Cm missed by up to 1 eV per atom.", "The formation energy is relative to bcc Na, tetragonal Pa and F₂ molecules.", "Few compounds of Pa have been made, so a missing competing phase is likelier than usual.", "Protactinium has no stable isotope, so this crystal is radioactive.", "Where empty 5f levels set the gap, that in r²SCAN can be far narrower than a hybrid functional's, and we haven't tested it against measurement.", "With spin–orbit coupling a gap in r²SCAN is usually too narrow, so it needn't be nearer the real one than the gap without."], "values": {"formation_energy_eV_per_atom": -3.809, "energy_above_hull_meV_per_atom": 38, "cohesive_energy_eV_per_atom": 5.4, "band_gap_eV": 5.07, "gap_is_direct": false, "least_direct_gap_eV": 5.09, "density_g_per_cm3": 3.64, "volume_Å3_per_atom": 20.96, "magnetic_order": "none", "formation_energy_with_spin_orbit_eV_per_atom": -3.825, "band_gap_with_spin_orbit_eV": 4.73, "least_direct_gap_with_spin_orbit_eV": 4.75, "dimensions_of_bonding": 3, "is_polar": false, "nearest_neighbours_Å": {"Pa–F": 2.1, "Na–F": 2.28}, "neighbours": {"Na": "6 F at 2.28 Å [NaF₆ octahedron]", "Pa": "6 F at 2.10 Å [PaF₆ octahedron]", "F": "1 Pa at 2.10 Å and 1 Na at 2.28 Å"}, "lowest_mixture_of_other_formulas": [{"formula": "PaF5", "space_group": "I-42d", "share_of_atoms": 0.5, "formation_energy_eV_per_atom": -4.028, "structure_is_from": "our own calculations"}, {"formula": "Na3PaF8", "space_group": "I4/mmm", "share_of_atoms": 0.5, "formation_energy_eV_per_atom": -3.61, "structure_is_from": "the Materials Project"}], "energy_above_that_mixture_meV_per_atom": 11}, "structure": {"cell": {"a": 8.754}, "sites": [["Na", "4a", 0, 0, 0], ["Pa", "4b", 0.5, 0.5, 0.5], ["F", "24e", 0.2599, 0, 0]], "relaxed_in": "r²SCAN", "before_relaxation": {"source": "a calculated one from the Open Quantum Materials Database", "space_group": "Fm-3m", "cell": {"a": 8.451}, "sites": [["Na", "4a", 0, 0, 0], ["Pa", "4b", 0.5, 0.5, 0.5], ["F", "24e", 0.2527, 0, 0]]}}, "notes_on_the_results": {"notes": ["Through its 6 F, Na shares corners with 6 Pa. Through its 6 F, Pa shares corners with 6 Na.", "The crystal lies 38 meV per atom above another structure of this formula, one from our own calculations in space group P4_2/m. That structure has a formation energy of −3.847 eV per atom and 14.1 Å³ per atom, and is listed with 16 atoms in its primitive cell. On its own mesh of k-points, that structure's gap is 4.7 eV in r²SCAN.", "The relaxed crystal is itself among the listed phases, one built by analogy with a form of NaUF₆.", "No moments survive from a start with parallel spins.", "The band gap is indirect, from X to Γ. The least direct gap lies at X."]}, "run_times": {"relaxation_and_ground_state": ["The learned potential PET-MAD, first guess at the structure, which DFT may not use (8 atoms): 12 s on 4 vCPUs (AMD EPYC).", "r²SCAN single point, 3 runs (8 atoms): from 5 s (4×4×4 k-mesh) to 10 s (4×4×4 k-mesh, spin-polarised) on 4 vCPUs (Intel Xeon), summing to 23 s.", "r²SCAN relaxation (8 atoms, 4×4×4 k-mesh, 5 steps): 8 s on 4 vCPUs (Intel Xeon).", "r²SCAN single point with band energies, 2 runs (8 atoms, 4×4×4 k-mesh): 8 s (bands at 13 k-points) and 9 s (bands at 32 k-points) on 4 vCPUs (Intel Xeon).", "r²SCAN+SOC single point with band energies (8 atoms, 4×4×4 k-mesh, bands at 8 k-points): 13 s on 4 vCPUs (Intel Xeon).", "r²SCAN+SOC single point with band energies (8 atoms, 4×4×4 k-mesh, with a search for the band edges over many further k-points): 6 s on 16 vCPUs (Intel Xeon).", "Together these used 6.5 vCPU-minutes."]}}